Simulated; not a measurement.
{"formula": "SrPd3CuB", "space_group": "P6/mmm", "property": "electric field gradients and quadrupole couplings", "method": {"name": "r²SCAN", "program": "our DFT code", "known_error": "In our tests on 74 crystals, 83 quadrupole couplings of various elements lay typically 10% from the measured ones, and within 25% four times in five, though small ones can be far off."}, "notes": ["The gradients are for atoms at rest. Vzz is the tensor's principal value of largest size. A coupling is the size of eQVzz/h, for the isotope's tabulated quadrupole moment Q (Stone, IAEA, INDC(NDS)-0833, 2021). A site's number counts its element's sites in the structure's order.", "The gradient at Pd is what is left of large parts that cancel. In our repeats of gradients over 0.3 × 10²¹ V/m² that passed our other checks, our DFT code's and VASP's sizes differed by over a quarter at 3 of 36 sites of Pd and 12 of 55 of Pt."], "caution": "Some of these results are doubtful; see the notes after them.", "values": {"sites": {"Sr1": {"Vzz_1e21_V_per_m2": 5.35, "asymmetry": 0.0, "isotope": "87Sr", "quadrupole_coupling_size_MHz": 39.4, "highest_NQR_line_MHz": 6.57}, "Sr2": {"Vzz_1e21_V_per_m2": 9.35, "asymmetry": 0.0, "isotope": "87Sr", "quadrupole_coupling_size_MHz": 69.0, "highest_NQR_line_MHz": 11.5}, "Pd": {"Vzz_1e21_V_per_m2": -9.95, "asymmetry": 0.64, "isotope": "105Pd", "quadrupole_coupling_size_MHz": 159, "highest_NQR_line_MHz": 44.6}, "Cu": {"Vzz_1e21_V_per_m2": -5.35, "asymmetry": 0.0, "Vzz_axis": "along c", "isotope": "63Cu", "quadrupole_coupling_size_MHz": 28.5, "highest_NQR_line_MHz": 14.2}, "B": {"Vzz_1e21_V_per_m2": -0.51, "asymmetry": 0.0, "isotope": "11B", "quadrupole_coupling_size_MHz": 0.505, "highest_NQR_line_MHz": 0.252}}}, "structure": {"cell": {"a": 5.558, "c": 7.2}, "sites": [["Sr", "1a", 0, 0, 0], ["Sr", "1b", 0, 0, 0.5], ["Pd", "6i", 0.5, 0, 0.2956], ["Cu", "2c", "1/3", "2/3", 0], ["B", "2d", "1/3", "2/3", 0.5]], "relaxed_in": "r²SCAN", "starting_structure": "a calculated one, made by putting other elements into a structure from the Materials Project or the Crystallography Open Database and relaxing it with the learned potential PET-OMat"}, "ground_state": {"method": "r²SCAN", "program": "our DFT code", "energy_above_hull_meV_per_atom": 0, "magnetic_order": "none"}, "notes_on_the_results": {"notes": ["By Löwdin's projections, Cu's d orbitals hold 9.78 electrons, and dxy + dx²−y² − (dxz + dyz)/2 − dz² is +0.04, with z along the axis of Vzz. These counts move charge from anions to cations, so they compare only between sites with like neighbours, and to about 0.03 electron. A positive imbalance makes Vzz more positive, but uneven p orbitals, which aren't counted, often outweigh it.", "At Sr1, Sr2, Pd and B, a coarser mesh of k-points may change the gradient by up to a quarter, or by 0.04 × 10²¹ V/m² where it is small."]}, "run_times": {"this_property": ["Our DFT code, r²SCAN single point with electric field gradients (12 atoms, 1,296 k-points): 11 s on 16 vCPUs (AMD EPYC).", "Our DFT code, r²SCAN single point with electric field gradients (12 atoms, 567 k-points): 20 s on 4 vCPUs (AMD EPYC).", "Our DFT code, r²SCAN single point (12 atoms, 567 k-points): 33 s on 4 vCPUs (AMD EPYC).", "Together these used 6.5 vCPU-minutes."]}}